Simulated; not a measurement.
{"material": "amorphous Ti₆₀Pb₄₀ oxide", "nominal_atomic_percent": {"O": 61.54, "Pb": 15.38, "Ti": 23.08}, "how_its_cells_were_made": "The learned potential PET-MAD-S 1.6 cooled 6 melts of about 100 atoms (starting temperature 3100 to 3700 K) at 69 to 81 K/ps, with its pressure corrected to DFT's, to 45% of their starting temperature, and then to 300 K in a few ps. VASP, in r²SCAN+rVV10 without spin, then relaxed each glass's atoms and volume at 0 K. Springs kept the hot anions from pairing. So fast a quench leaves more disorder than a real glass has, and the composition may really crystallise or unmix.", "cells": 6, "density": {"method": "The volume that VASP's r²SCAN+rVV10 gave after the learned potential's quench.", "known_error": "It was 4% from the measured density (root mean square) in 45 oxide glasses and dense films.", "g_per_cm3": 5.95}, "thermal_conductivity": {"method": "Calculated by the harmonic theory of Allen and Feldman, in r²SCAN+rVV10 without spin, by our plane-wave PAW DFT code. That relaxed each cell's atoms again at its volume, to 0.003 eV/Å, and found its force constants by perturbation theory, at 500 eV and Γ. They were interpolated to 4×4×4 wavevectors, with the long-ranged forces of the Born charges. A mode's diffusivity sums its couplings to the others by the heat flux, and we gave that sum's delta function a Gaussian's standard deviation of 0.97 to 1 meV, which is four spacings of the lower half of the modes. The modes have Bose–Einstein statistics, and the structure is frozen at every temperature. Anharmonicity, the long free paths of sound waves, any electrons' heat and a film's interfaces are left out.", "known_error": "It usually reads low, and it failed its check on films. For about 55 bulk oxide glasses at room temperature, it gave a median 0.8 of the measured value, and 0.65 to 1.1 for eight in ten. About a quarter of those were measured as diffusivities, which we multiplied by our own heat capacities. For 19 oxide and nitride films the median was 0.8 too, but that range was 0.5 to 1.6, and it predicted the changes between one laboratory's films no better than assuming none. In–Zn and In–Ga–Zn oxides read 0.45 to 0.75, and no oxide of Hf or Zr could be checked. Other temperatures are nearly unchecked, and the cold values can be much lower still, as Si₃N₄'s was at 100 K.", "numerical_tests": "In tests on three to fourteen oxide cells each, other k-points, a higher cutoff or HSE06 moved the value at 300 K by under 2%. Twice the atoms moved Al₂O₃'s by 2%, and SiO₂'s by −1 ± 8%. VASP's force constants, with our own sum, agreed within 3% in two cells.", "cautions": ["Some of these results are doubtful; see the notes after them."], "at_300_k_w_per_m_k": 0.643, "its_standard_error_over_the_cells": 0.01, "by_cell_at_300_k_w_per_m_k": {"1": 0.67, "2": 0.654, "3": 0.668, "4": 0.632, "5": 0.607, "6": 0.627}, "thermal_diffusivity_at_300_k_mm2_per_s": 0.294, "by_temperature_w_per_m_k": {"100 K": 0.314, "150 K": 0.439, "200 K": 0.53, "250 K": 0.596, "300 K": 0.643, "400 K": 0.702, "500 K": 0.736, "600 K": 0.756}, "notes_on_the_results": {"cautions": ["In cells 1, 2 and 4, some interpolated modes away from Γ are imaginary, and are left out.", "Cell 3: It had an imaginary mode of 2.6 cm⁻¹ at Γ, and was pushed along that and relaxed again."]}}, "minimum_thermal_conductivity": {"method": "Cahill and Pohl's formula, for comparison, with the speeds of sound from Voigt's averages of VASP's r²SCAN+rVV10 elastic constants. For those a learned potential proposed how the ions follow a strain.", "known_error": "For about 75 oxides and nitrides, the value at 300 K was a median 1.0 times the measured one, and 0.7 to 1.6 for eight in ten. Such cells' Young's moduli average about a fifth under the measured ones, so the speeds are probably a tenth low.", "longitudinal_and_transverse_speeds_km_per_s": [3.59, 1.9], "at_300_k_w_per_m_k": 0.65, "at_high_temperature_w_per_m_k": 0.69}, "thermodynamics": {"method": "Our harmonic sums over the same r²SCAN+rVV10 modes of our DFT code, at constant volume.", "known_error": "They weren't checked against measurements. They leave out anharmonicity, expansion, the glass transition and the configurational entropy.", "heat_capacity_j_per_g_k": {"100 K": 0.174, "150 K": 0.245, "200 K": 0.299, "250 K": 0.339, "300 K": 0.368, "400 K": 0.405, "500 K": 0.426, "600 K": 0.439}, "vibrational_entropy_at_300_k_j_per_k_and_mole_of_atoms": 23.6, "zero_point_energy_mev_per_atom": 62.9}, "vibrations": {"method": "Our sums over the same harmonic r²SCAN+rVV10 modes and Allen–Feldman diffusivities of our DFT code, with the cells pooled. A participation ratio is 1 where all atoms share a mode's energy equally.", "known_error": "They weren't checked against measurements. In four cells of various glasses, VASP's wavenumbers agreed within about 5 cm⁻¹ (root mean square). So small a cell describes the lowest band poorly, and overstates a localised mode's participation ratio.", "columns": ["per cent of the modes", "their mean diffusivity in mm²/s", "per cent of the conductivity at 300 K", "their mean participation ratio at Γ", "per cent of the infrared intensity at Γ, by the Born charges of every cell"], "by_wavenumber_per_cm": {"0 to 50": [5.9, 0.383, 9.9, 0.12, 0.4], "50 to 100": [11.1, 0.233, 11.1, 0.16, 1.8], "100 to 150": [7.7, 0.311, 10.1, 0.42, 3.3], "150 to 200": [8.3, 0.322, 11.1, 0.42, 3.3], "200 to 250": [8.7, 0.331, 11.4, 0.42, 5.0], "250 to 300": [8.4, 0.323, 10.3, 0.41, 6.3], "300 to 350": [7.4, 0.302, 8.0, 0.39, 7.9], "350 to 400": [6.8, 0.289, 6.6, 0.36, 9.1], "400 to 450": [6.1, 0.269, 5.1, 0.32, 8.3], "450 to 500": [5.3, 0.237, 3.6, 0.29, 8.1], "500 to 550": [4.6, 0.226, 2.7, 0.26, 8.6], "550 to 600": [4.2, 0.261, 2.6, 0.26, 10.3], "600 to 650": [4.1, 0.265, 2.4, 0.27, 10.0], "650 to 700": [3.0, 0.315, 1.8, 0.26, 7.7], "700 to 750": [2.4, 0.316, 1.3, 0.23, 4.2], "750 to 800": [2.9, 0.239, 1.1, 0.2, 2.6], "800 to 850": [2.5, 0.196, 0.7, 0.14, 2.1], "850 to 900": [0.7, 0.12, 0.1, 0.07, 0.8], "900 to 950": [0.1, 0.031, 0.0, 0.04, 0.1]}}, "dielectric_response": {"method": "Perturbation theory in r²SCAN+rVV10 by our DFT code, on a shifted 2×2×2 mesh, with the ions' part from the harmonic modes at Γ. One soft mode can dominate that part in a cell, so these are medians over every cell.", "known_error": "These weren't themselves checked against measurements. In 356 oxide cells both constants were a median 2% above those of a method in VASP, whose static constant erred by about 25% against measured oxides. That one was 1.6 to 1.8 times too high for five of nine films with much La or Zr, and only 0.4 to 0.6 of the four highest measured constants, those of Nb₂O₅, SrTa₂O₆, LaLuO₃ and a bismuth borate.", "electronic_dielectric_constant": 5.01, "static_dielectric_constant": 28.5, "mean_born_charges_e": {"O": -2.59, "Pb": 3.27, "Ti": 4.74}}, "run_times": ["r²SCAN+rVV10 relaxation, perturbation theory with a field and Allen–Feldman sums in our DFT code, 6 runs (99 to 101 atoms): 654 to 1,399 s each on 16 vCPUs (AMD EPYC)."]}